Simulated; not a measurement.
{"formula": "InGeS3", "space_group": "P-31m", "property": "point defect", "of": {"defect": "Cl on S's site"}, "method": {"name": "HSE06 supercell at one k-point, with the atoms held where r²SCAN+rVV10 left them after a search in PBEsol, and corrected for its size", "program": "VASP 6.6.1, with our DFT code for the band gap and the permittivities, and pydefect 0.10.1 for the correction"}, "notes": ["Charges from +1 to −3 were calculated, in a supercell of 60 atoms whose images lie 10.9 Å apart. There, at one mean-value k-point, away from Γ, VASP relaxed 21 defect structures with PBEsol, and then, with r²SCAN+rVV10, the best at each charge that the defect held. A relaxation stops, often at its first step in the second functional, once it is predicted to gain under 4 meV more in the first or 8 meV in the second, and that gain is counted. One that runs out of steps may have up to 50 meV left. The size correction (after Kumagai and Oba) uses a static permittivity of 5.4 to 15.0 by axis.", "Only the nearest neighbours are listed, so longer bonds may be left out.", "The remaining notes are on the crystal's structure and ground state.", "The gap in r²SCAN+rVV10 is typically 20 to 30% too narrow, by our tests."], "caution": "Some of these results are doubtful; see the notes after them.", "structure": {"cell": {"a": 6.298, "c": 6.549}, "sites": [["In", "2c", "1/3", "2/3", 0], ["Ge", "2e", 0, 0, 0.1782], ["S", "6k", 0.3433, 0, 0.2581]], "relaxed_in": "r²SCAN+rVV10", "starting_structure": "a calculated one from the Alexandria database"}, "values": {"host_band_gap_eV": 1.91, "stable_charges": null, "transition_levels": [{"charges": "+1/-1", "above_valence_band_eV": null, "below_conduction_band_eV": null}]}, "ground_state": {"method": "r²SCAN+rVV10", "program": "our DFT code", "energy_above_hull_meV_per_atom": 6, "magnetic_order": "none"}, "notes_on_the_results": {"notes": ["VASP then ran HSE06 on four of the defect's structures and on the perfect cell, with the atoms held. Those are the states that were stable in r²SCAN or might become so, and the hybrid hasn't tested any other charge. The valence-band top is the perfect cell's highest level, moved by r²SCAN's step from its k-point to the true top, and the gap of 1.9 eV is HSE06's by our DFT code.", "As the Fermi level rises through the gap, the defect's charge seems to go from +1 to −1. (+1/−1) isn't settled: at a charge of 0, the study in r²SCAN, with self-interaction taken out, traps its electron, and the hybrid binds it less than that study does, and by under 0.6 eV if at all, on a structure from that study. Whatever that state's energy, the charges +1 and −1 cross 1.47 eV above the valence-band top and 0.44 eV below the conduction-band bottom, so the donor level is at least that deep. The charge of −1 may not be stable at all, since the state at a charge of 0 may lie lower.", "Counting from the valence-band top, the study from r²SCAN+rVV10's energies, in the same gap, has (+1/−1) at 1.44 eV.", "At a charge of +1, it has 1 Ge at 2.27 Å, where S had 1 Ge at 2.22 Å and 2 In at 2.67 Å (of which 2 In are now 3.01 to 3.09 Å away). At a charge of −1, it has 2 In at 2.68 Å, 2 Ge at 2.72 to 3.22 Å and 1 S at 3.24 Å, where S had 1 Ge at 2.22 Å and 2 In at 2.67 Å, and lies 0.3 Å off the site, and 2 Ge atoms have moved 0.8 to 0.9 Å off their sites.", "These further numbers aren't settled. A state at a charge of 0 isn't counted, since a carrier is bound less than in r²SCAN with its self-interaction taken out. If it is counted, then by HSE06's own states, at +1, 0 and −1, the metastable (+1/0) lies 0.22 eV below the conduction-band bottom.", "The remaining notes are on the crystal's structure and ground state.", "The crystal lies 6 meV per atom above another structure of this formula, one from our own calculations in space group R-3."], "on_the_method": {"known_error": "Twenty donors' levels were 0.13 eV from measured ones on average, but the eight deeper than 0.1 eV were 0.3 off and the worst 1.2."}}, "run_times": {"this_property": ["Our DFT code, r²SCAN single point, 2 runs (10 atoms): 7 s (4×4×4 k-mesh) and 10 s (192 k-points) on 4 vCPUs (AMD EPYC).", "Our DFT code, r²SCAN single point with band energies, 2 runs (10 atoms, 4×4×4 k-mesh): 9 s (bands at 15 k-points) and 14 s (bands at 63 k-points) on 4 vCPUs (AMD EPYC).", "Our DFT code, HSE06 single point with band energies (10 atoms, 81 k-points, bands at 1 k-point): 60 s on 16 vCPUs (Intel Xeon).", "Our DFT code, r²SCAN single point with band energies (10 atoms, 96 k-points, bands at 4 k-points): 8 s on 4 vCPUs (Intel Xeon).", "Our DFT code, r²SCAN DFPT Γ-point phonons, permittivity and Born charges with their ground state (10 atoms, 81 k-points, further k-points of its own for the field's response): 93 s on 4 vCPUs (Intel Xeon 6975P-C).", "pydefect, finite-size charge corrections, 44 runs: 2 to 4 s each on 4 vCPUs, summing to 1.8 min.", "Its runs, timed or not, include those on the perfect crystal, and the semilocal search for the defect's structures."]}}